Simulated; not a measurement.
{"formula": "BaO2", "space_group": "P2_1/c", "property": "infrared spectrum", "method": {"name": "r²SCAN, from the harmonic vibrations at Γ and the Born charges", "program": "dft", "known_error": "In our tests of r²SCAN on 200 measured infrared and Raman lines of 41 crystals, half of the frequencies were within 1.6% and nine in ten within 7%, soft ones worst, but no intensity was compared with a measurement."}, "notes": ["By symmetry, the optical modes are 18Ag + 18Bg, seen in Raman spectra alone; and 17Au + 16Bu, seen in infrared spectra alone.", "Only a few kinds of bond are examined in naming a mode's motion, so it may also stretch others.", "The lines are at their harmonic, transverse frequencies. Stability away from Γ wasn't calculated. Intensities are areas, averaged over directions and for a mole of the formula as it's written. A relative one has the largest as 100, and is null where symmetry forbids the line. Brackets give the direction of the field that is absorbed. Only the main shares of the kinetic energy are given.", "The remaining notes are on the crystal's structure and ground state.", "A real form can lie above another if it is made at high pressure or temperature. DFT can also misrank two forms, as r²SCAN puts rutile above anatase, and hcp Co above bcc.", "The gap in r²SCAN is typically 20 to 30% too narrow, by our tests."], "structure": {"cell": {"a": 7.856, "b": 7.667, "c": 8.133, "beta": 120.23}, "sites": [["Ba", "4e", 0.0042, 0.1425, 0.1869], ["Ba", "4e", 0.4595, 0.5062, 0.2303], ["O", "4e", 0.2255, 0.692, 0.6939], ["O", "4e", 0.2379, 0.2086, 0.0363], ["O", "4e", 0.2779, 0.1114, 0.9017], ["O", "4e", 0.2784, 0.611, 0.8789]], "relaxed_in": "r²SCAN", "starting_structure": "a calculated one from the Materials Project"}, "values": {"infrared_active_lines": 33, "strongest_line_cm-1": 201, "its_intensity_km_per_mol": 215, "total_intensity_km_per_mol": 858, "highest_polar_longitudinal_frequency_cm-1": 886, "lines": [{"frequency_cm-1": 45, "symmetry": "Bg", "relative_intensity": null, "raman_active": true, "kinetic_energy": "O 55%, Ba 45%"}, {"frequency_cm-1": 51, "symmetry": "Ag", "relative_intensity": null, "raman_active": true, "kinetic_energy": "Ba 83%, O 17%"}, {"frequency_cm-1": 54, "symmetry": "Au (∥ b)", "relative_intensity": 0, "raman_active": false, "kinetic_energy": "Ba 87%"}, {"frequency_cm-1": 62, "symmetry": "Ag", "relative_intensity": null, "raman_active": true, "kinetic_energy": "Ba 91%"}, {"frequency_cm-1": 69, "symmetry": "Ag", "relative_intensity": null, "raman_active": true, "kinetic_energy": "Ba 83%, O 17%"}, {"frequency_cm-1": 71, "symmetry": "Au (∥ b)", "relative_intensity": 0, "raman_active": false, "kinetic_energy": "Ba 98%"}, {"frequency_cm-1": 82, "symmetry": "Au (∥ b)", "relative_intensity": 0, "raman_active": false, "kinetic_energy": "Ba 96%"}, {"frequency_cm-1": 87, "symmetry": "Bg", "relative_intensity": null, "raman_active": true, "kinetic_energy": "Ba 93%"}, {"frequency_cm-1": 90, "symmetry": "Bu (⊥ b)", "relative_intensity": 0, "raman_active": false, "kinetic_energy": "Ba 94%"}, {"frequency_cm-1": 92, "symmetry": "Bg", "relative_intensity": null, "raman_active": true, "kinetic_energy": "Ba 70%, O 30%"}, {"frequency_cm-1": 97, "symmetry": "Ag", "relative_intensity": null, "raman_active": true, "kinetic_energy": "Ba 97%"}, {"frequency_cm-1": 102, "symmetry": "Ag", "relative_intensity": null, "raman_active": true, "kinetic_energy": "Ba 89%"}, {"frequency_cm-1": 102, "symmetry": "Bu (⊥ b)", "relative_intensity": 0, "raman_active": false, "kinetic_energy": "Ba 88%"}, {"frequency_cm-1": 106, "symmetry": "Bg", "relative_intensity": null, "raman_active": true, "kinetic_energy": "Ba 85%, O 15%"}, {"frequency_cm-1": 111, "symmetry": "Bu (⊥ b)", "relative_intensity": 9, "raman_active": false, "kinetic_energy": "O 88%"}, {"frequency_cm-1": 111, "symmetry": "Au (∥ b)", "relative_intensity": 1, "raman_active": false, "kinetic_energy": "Ba 94%"}, {"frequency_cm-1": 113, "symmetry": "Au (∥ b)", "relative_intensity": 4, "raman_active": false, "kinetic_energy": "Ba 95%"}, {"frequency_cm-1": 117, "symmetry": "Ag", "relative_intensity": null, "raman_active": true, "kinetic_energy": "Ba 93%"}, {"frequency_cm-1": 126, "symmetry": "Bu (⊥ b)", "relative_intensity": 0, "raman_active": false, "kinetic_energy": "Ba 85%"}, {"frequency_cm-1": 127, "symmetry": "Bg", "relative_intensity": null, "raman_active": true, "kinetic_energy": "Ba 79%, O 21%"}, {"frequency_cm-1": 140, "symmetry": "Bg", "relative_intensity": null, "raman_active": true, "kinetic_energy": "Ba 86%"}, {"frequency_cm-1": 140, "symmetry": "Ag", "relative_intensity": null, "raman_active": true, "kinetic_energy": "O 77%, Ba 23%", "motion": "shifts O₂ groups"}, {"frequency_cm-1": 148, "symmetry": "Bg", "relative_intensity": null, "raman_active": true, "kinetic_energy": "Ba 95%"}, {"frequency_cm-1": 152, "symmetry": "Au (∥ b)", "relative_intensity": 64, "raman_active": false, "kinetic_energy": "O 82%, Ba 18%", "motion": "shifts O₂ groups"}, {"frequency_cm-1": 155, "symmetry": "Bu (⊥ b)", "relative_intensity": 11, "raman_active": false, "kinetic_energy": "Ba 66%, O 34%"}, {"frequency_cm-1": 172, "symmetry": "Bu (⊥ b)", "relative_intensity": 18, "raman_active": false, "kinetic_energy": "O 91%", "motion": "shifts O₂ groups"}, {"frequency_cm-1": 176, "symmetry": "Ag", "relative_intensity": null, "raman_active": true, "kinetic_energy": "O 93%", "motion": "shifts O₂ groups"}, {"frequency_cm-1": 185, "symmetry": "Bg", "relative_intensity": null, "raman_active": true, "kinetic_energy": "O 91%", "motion": "shifts O₂ groups"}, {"frequency_cm-1": 187, "symmetry": "Au (∥ b)", "relative_intensity": 5, "raman_active": false, "kinetic_energy": "O 98%", "motion": "turns O₂ groups"}, {"frequency_cm-1": 190, "symmetry": "Ag", "relative_intensity": null, "raman_active": true, "kinetic_energy": "O 92%"}, {"frequency_cm-1": 192, "symmetry": "Ag", "relative_intensity": null, "raman_active": true, "kinetic_energy": "O 92%", "motion": "shifts O₂ groups"}, {"frequency_cm-1": 193, "symmetry": "Bu (⊥ b)", "relative_intensity": 47, "raman_active": false, "kinetic_energy": "O 67%, Ba 33%"}, {"frequency_cm-1": 193, "symmetry": "Au (∥ b)", "relative_intensity": 27, "raman_active": false, "kinetic_energy": "O 89%", "motion": "turns O₂ groups"}, {"frequency_cm-1": 200, "symmetry": "Au (∥ b)", "relative_intensity": 0, "raman_active": false, "kinetic_energy": "O 94%", "motion": "shifts O₂ groups"}, {"frequency_cm-1": 201, "symmetry": "Bu (⊥ b)", "relative_intensity": 100, "raman_active": false, "kinetic_energy": "O 82%, Ba 18%", "motion": "shifts O₂ groups"}, {"frequency_cm-1": 206, "symmetry": "Bg", "relative_intensity": null, "raman_active": true, "kinetic_energy": "O 86%"}, {"frequency_cm-1": 207, "symmetry": "Ag", "relative_intensity": null, "raman_active": true, "kinetic_energy": "O 91%", "motion": "shifts O₂ groups"}, {"frequency_cm-1": 217, "symmetry": "Bu (⊥ b)", "relative_intensity": 61, "raman_active": false, "kinetic_energy": "O 90%", "motion": "shifts O₂ groups"}, {"frequency_cm-1": 220, "symmetry": "Bg", "relative_intensity": null, "raman_active": true, "kinetic_energy": "O 92%", "motion": "turns O₂ groups"}, {"frequency_cm-1": 223, "symmetry": "Bu (⊥ b)", "relative_intensity": 15, "raman_active": false, "kinetic_energy": "O 89%", "motion": "shifts O₂ groups"}, {"frequency_cm-1": 225, "symmetry": "Ag", "relative_intensity": null, "raman_active": true, "kinetic_energy": "O 95%", "motion": "turns O₂ groups"}, {"frequency_cm-1": 226, "symmetry": "Au (∥ b)", "relative_intensity": 0, "raman_active": false, "kinetic_energy": "O 96%", "motion": "shifts O₂ groups"}, {"frequency_cm-1": 226, "symmetry": "Bg", "relative_intensity": null, "raman_active": true, "kinetic_energy": "O 97%", "motion": "shifts O₂ groups"}, {"frequency_cm-1": 232, "symmetry": "Bg", "relative_intensity": null, "raman_active": true, "kinetic_energy": "O 94%", "motion": "shifts O₂ groups"}, {"frequency_cm-1": 235, "symmetry": "Ag", "relative_intensity": null, "raman_active": true, "kinetic_energy": "O 97%", "motion": "shifts O₂ groups"}, {"frequency_cm-1": 237, "symmetry": "Au (∥ b)", "relative_intensity": 7, "raman_active": false, "kinetic_energy": "O 97%", "motion": "shifts O₂ groups"}, {"frequency_cm-1": 241, "symmetry": "Bu (⊥ b)", "relative_intensity": 6, "raman_active": false, "kinetic_energy": "O 96%", "motion": "shifts O₂ groups"}, {"frequency_cm-1": 262, "symmetry": "Bg", "relative_intensity": null, "raman_active": true, "kinetic_energy": "O 99%", "motion": "shifts O₂ groups"}, {"frequency_cm-1": 263, "symmetry": "Au (∥ b)", "relative_intensity": 2, "raman_active": false, "kinetic_energy": "O 98%", "motion": "shifts O₂ groups"}, {"frequency_cm-1": 270, "symmetry": "Ag", "relative_intensity": null, "raman_active": true, "kinetic_energy": "O 99%", "motion": "turns O₂ groups"}, {"frequency_cm-1": 275, "symmetry": "Bu (⊥ b)", "relative_intensity": 0, "raman_active": false, "kinetic_energy": "O 98%", "motion": "turns O₂ groups"}, {"frequency_cm-1": 275, "symmetry": "Au (∥ b)", "relative_intensity": 0, "raman_active": false, "kinetic_energy": "O 99%", "motion": "shifts O₂ groups"}, {"frequency_cm-1": 276, "symmetry": "Bg", "relative_intensity": null, "raman_active": true, "kinetic_energy": "O 99%", "motion": "turns O₂ groups"}, {"frequency_cm-1": 289, "symmetry": "Au (∥ b)", "relative_intensity": 2, "raman_active": false, "kinetic_energy": "O 99%", "motion": "turns O₂ groups"}, {"frequency_cm-1": 294, "symmetry": "Ag", "relative_intensity": null, "raman_active": true, "kinetic_energy": "O 100%", "motion": "turns O₂ groups"}, {"frequency_cm-1": 297, "symmetry": "Bg", "relative_intensity": null, "raman_active": true, "kinetic_energy": "O 98%", "motion": "turns O₂ groups"}, {"frequency_cm-1": 297, "symmetry": "Bu (⊥ b)", "relative_intensity": 8, "raman_active": false, "kinetic_energy": "O 98%", "motion": "turns O₂ groups"}, {"frequency_cm-1": 309, "symmetry": "Au (∥ b)", "relative_intensity": 5, "raman_active": false, "kinetic_energy": "O 99%", "motion": "turns O₂ groups"}, {"frequency_cm-1": 317, "symmetry": "Bu (⊥ b)", "relative_intensity": 3, "raman_active": false, "kinetic_energy": "O 95%"}, {"frequency_cm-1": 332, "symmetry": "Bg", "relative_intensity": null, "raman_active": true, "kinetic_energy": "O 97%", "motion": "shifts O₂ groups"}, {"frequency_cm-1": 343, "symmetry": "Ag", "relative_intensity": null, "raman_active": true, "kinetic_energy": "O 99%", "motion": "shifts O₂ groups"}, {"frequency_cm-1": 873, "symmetry": "Au (∥ b)", "relative_intensity": 0, "raman_active": false, "kinetic_energy": "O 100%", "motion": "stretches O–O"}, {"frequency_cm-1": 875, "symmetry": "Bg", "relative_intensity": null, "raman_active": true, "kinetic_energy": "O 100%", "motion": "stretches O–O"}, {"frequency_cm-1": 878, "symmetry": "Bu (⊥ b)", "relative_intensity": 0, "raman_active": false, "kinetic_energy": "O 100%", "motion": "stretches O–O"}, {"frequency_cm-1": 881, "symmetry": "Ag", "relative_intensity": null, "raman_active": true, "kinetic_energy": "O 100%", "motion": "stretches O–O"}, {"frequency_cm-1": 882, "symmetry": "Au (∥ b)", "relative_intensity": 0, "raman_active": false, "kinetic_energy": "O 100%", "motion": "stretches O–O"}, {"frequency_cm-1": 884, "symmetry": "Bg", "relative_intensity": null, "raman_active": true, "kinetic_energy": "O 100%", "motion": "stretches O–O"}, {"frequency_cm-1": 886, "symmetry": "Bu (⊥ b)", "relative_intensity": 0, "raman_active": false, "kinetic_energy": "O 100%", "motion": "stretches O–O"}, {"frequency_cm-1": 889, "symmetry": "Ag", "relative_intensity": null, "raman_active": true, "kinetic_energy": "O 100%", "motion": "stretches O–O"}]}, "ground_state": {"method": "r²SCAN", "program": "dft", "energy_above_hull_meV_per_atom": 73, "magnetic_order": "none"}, "notes_on_the_results": {"notes": ["The Born charges, as means over directions and each element's atoms, are 2.74 for Ba and −1.37 for O.", "The remaining notes are on the crystal's structure and ground state.", "The crystal lies 73 meV per atom above another structure of this formula, a measured one (COD 9013413) in space group I4/mmm."]}, "run_times": {"this_property": ["r²SCAN DFPT Γ-point phonons, permittivity and Born charges with their ground state (24 atoms, 3×3×3 k-mesh, further k-points of its own for the field's response): 48 s on 16 vCPUs (Intel Xeon)."]}}